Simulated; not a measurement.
{"step": "CH3NC(CH3)NCH* → CH3CNCH* + CH3N*", "face": "CoSi₂(110)", "about": "Part of a network of reactions for the thermal atomic layer deposition of CoSi2 on itself. The slab was cut from the crystal at rev-vdW-DF2's lattice (a = 5.349 Å), and is 7.6 Å thick, with its lowest 60% of atoms held and Co and Si outermost. In rev-vdW-DF2 its surface energy is 16% above that of the lowest face that was tried, (111), at chemical potentials midway between those of the film's equilibria with its two neighbouring solids. In rev-vdW-DF2's tests of this slab with Cl, CO and an adatom, a finer k-mesh than the energies' moved an energy of adsorption by up to 0.03 eV (1.8%), a wider cell (where the site was the same) by 0.02 eV (1.3%), and more held layers by 0.03 eV (1.8%), where the percentages are of those energies' mean size.", "method": "Plane-wave PAW DFT in our DFT code. rev-vdW-DF2 made the structures and vibrations, from starts that learned potentials proposed, and r²SCAN+rVV10, optB88-vdW and RPBE are single points on those structures. optB88-vdW is close kin to rev-vdW-DF2, so their agreement shows little, and RPBE has no dispersion, so it binds large fragments too weakly. A star marks what is adsorbed. Each fragment is alone in its cell on a clean face, where a film that grows is crowded and rough. Energies are electronic, with no zero-point energy unless they say so. The slab is Co30Si60, with its lowest 54 atoms held, in a cell of 1.21 nm² by 25 Å, with a dipole correction. Its k-mesh is 2×2 shifted for structures and 3×3 shifted for energies, which are extrapolated from a Gaussian smearing of 0.2 eV. Each energy had a search for lower electronic states. rev-vdW-DF2's also tested for a magnet, and the other methods have spin only where it found one. Wavenumbers are with the slab held still, so by the reduced mass the stretch of a bond to one of its atoms is too low, by up to about half where that atom is much the lighter. Reactants and products are each at their lowest found, and apart, from runs that aren't among those timed here. Atoms count as bonded within 1.22 times the sum of their covalent radii plus 0.1 Å, and hollows of different stacking aren't told apart.", "search": "The learned potential PET-MAD began 18 scans and 40 guesses with the bonds half made, and refined the lowest, which it also tried at 24 other places. Another learned potential climbed from 32 copies of the lowest tops. DFT tried 1 of the lowest paths, and a lower one may exist. Moves between sites and conformers are taken to be faster than the step. One calculator jumped between all these structures, which is the likely cause of any warning on its trajectory's energy.", "known_errors": ["Against 15 barriers of small molecules on Ru, Rh, Ir and NiAl, derived from measurements (three are those of functionals that match molecular beams, one of them RPBE), the mean absolute error was 0.41 eV (46% of the mean size) in rev-vdW-DF2, 0.50 (55%) in r²SCAN+rVV10, 0.35 (39%) in optB88-vdW and 0.16 (18%) in RPBE. On average rev-vdW-DF2 put the 7 from the gas 0.56 eV (77%) too low, the 5 splittings on the surface 0.29 eV (31%) too low and the 3 recombinations 0.28 eV (22%) too high. In rev-vdW-DF2, 29 differences between them of over 0.2 eV (0.87 on average) were 58% off, and 86% had the right sign. So rev-vdW-DF2 missed our pass mark (0.2 eV and 25%, with differences under 50% off and 85% right in sign). RPBE met it. Trends between faces are barely tested. No measured case had a halogen, a precursor or a large ligand, or was on Mo or a silicide.", "A random 162 steps were searched again on PET-MAD alone, about three times as hard and from another seed. In rev-vdW-DF2 its top was over 0.1 eV lower (about 14% of a typical barrier) in 24, and that much higher in 11. Only 10 of the lower ones were converged saddles that lead to the products, and those were at most 0.5 eV lower.", "As a test of the program alone, VASP made r²SCAN+rVV10 single points on the same structures for 1099 steps of smaller fragments without spin. Its barriers differed from our DFT code's by a mean 0.004 eV (0.6% of their mean size), and by at most 0.03."], "outcome": "The top is a saddle that was converged on DFT's forces, with a negative curvature along its mode. DFT relaxations from its two sides gave the structures before and after it. Those could stop at 0.05 eV/Å, so either may be a shelf and no true minimum.", "top_above_the_reactants_eV": {"rev-vdW-DF2": 0.86, "r²SCAN+rVV10": 0.81, "optB88-vdW": 0.95, "RPBE": 1.11, "range": "0.30 eV, 32% of their mean size (0.14 eV without RPBE)"}, "reaction_energy_eV": {"rev-vdW-DF2": -0.24, "r²SCAN+rVV10": -0.44, "optB88-vdW": -0.2, "RPBE": -0.31, "range": "0.24 eV, 81% of their mean size (0.24 eV without RPBE)", "signs": "agree"}, "rates": {"about": "By transition-state theory, at kT/h over the highest in free energy of the top and the two sides, with no tunnelling, diffusion or count of equivalent paths. Where two fragments meet, a constant is per site, and is to be multiplied by both coverages. The adsorbate's atoms vibrate harmonically on a rigid slab, with imaginary modes and those under 50 cm⁻¹ raised to that, which understates the entropy of what is loosely bound.", "°C": [200, 300, 400], "forward": {"rev-vdW-DF2_zero_point_change_to_the_top_eV": -0.1, "rev-vdW-DF2_prefactor_over_the_top_at_300_°C_per_s": "3.5e+12", "log10_rate_constant_per_s": {"rev-vdW-DF2": [4.4, 5.9, 6.9], "r²SCAN+rVV10": [4.9, 6.3, 7.3], "optB88-vdW": [3.5, 5.1, 6.3], "RPBE": [1.7, 3.7, 5.0], "range": [3.2, 2.6, 2.3], "range_without_RPBE": [1.4, 1.2, 1.0]}}, "backward": {"rev-vdW-DF2_zero_point_change_to_the_top_eV": -0.03, "rev-vdW-DF2_prefactor_over_the_top_at_300_°C_per_s": "6.5e+11", "log10_rate_constant_per_s": {"rev-vdW-DF2": [0.5, 2.4, 3.9], "r²SCAN+rVV10": [-1.1, 1.1, 2.7], "optB88-vdW": [-0.1, 2.0, 3.5], "RPBE": [-3.0, -0.4, 1.4], "range": [3.5, 2.8, 2.5], "range_without_RPBE": [1.6, 1.3, 1.2]}}}, "in_rev-vdW-DF2": {"apart": {"CH3NC(CH3)NCH*": "C to 2 Si; N to 1 Co; N to 1 Si", "CH3N*": "N to 2 Si", "CH3CNCH*": "C to 1 Co and 1 Si (×2); N to 1 Co"}, "along_the_path": {"before": {"eV_against_the_top_on_the_structures_mesh": -0.31, "parting_C4–N9_Å": 1.53, "bonded": "C to 1 Co and 1 Si (×2); N to 1 Si; N to 2 Si"}, "top": {"eV_against_the_top_on_the_structures_mesh": 0.0, "parting_C4–N9_Å": 2.01, "bonded": "C to 1 Co and 1 Si (×2); N to 1 Si; N to 2 Si"}, "after": {"eV_against_the_top_on_the_structures_mesh": -0.56, "parting_C4–N9_Å": 3.0, "bonded": "C to 1 Si; N to 1 Si; C to 1 Co; N to 2 Si"}}, "at_the_top": {"bonds_to_the_slab_Å": {"C1–Si(s)": [1.85], "C1–Co(s)": [2.29], "N3–Si(s)": [1.82], "C4–Co(s)": [2.0], "C4–Si(s)": [2.39], "N9–Si(s)": [1.81, 1.84]}, "own_bonds_Å": {"C1–N3": 1.4, "N3–C4": 1.4, "C4–C5": 1.5, "N9–C10": 1.47}, "bader_charge_e": -2.69, "bader_charges_e": {"C1": -0.41, "N3": -1.42, "C4": 0.23, "C5": 0.04, "N9": -1.62, "C10": 0.32}, "work_function_eV": {"clean": 5.09, "with_it": 4.34}, "d_band_centre_of_the_bonded_atoms_when_clean_eV": -1.17, "largest_move_of_a_slab_atom_Å": 0.26, "wavenumbers_cm-1": "348i 135 155 157 167 194 280 288 312 330 361 450 474 530 578 616 717 863 959 1035 1046 1072 1100 1110 1164 1206 1337 1388 1407 1414 1432 1443 2915 2920 2976 2983 2987 3010 3038", "structure_Å": "C1 0.00 0.00 1.29; H2 0.36 0.30 2.28; N3 -1.34 -0.34 1.14; C4 -2.53 0.31 1.47; C5 -2.99 0.27 2.90; H6 -2.20 0.58 3.61; H7 -3.24 -0.78 3.11; H8 -3.90 0.86 3.07; N9 -2.10 2.26 1.24; C10 -2.30 3.07 2.44; H11 -1.58 2.78 3.22; H12 -3.33 2.97 2.83; H13 -2.15 4.14 2.20; Co(s) 1.21 1.52 0.07; Si(s) 0.92 -0.83 -0.08; Si(s) -1.89 -1.59 -0.07; Co(s) -3.85 -0.24 0.06; Si(s) -3.30 1.96 -0.08; Si(s) -0.75 2.70 0.07"}}, "run_times": ["a search for a fragment's poses with the learned potential PET-MAD (103 atoms): 821 s on 16 vCPUs (Intel Xeon).", "a search for a step's saddles with the learned potential PET-MAD (103 atoms): 1,442 s on 16 vCPUs (AMD EPYC).", "rev-vdW-DF2 search for a saddle and its ends in our DFT code, with the learned potential PET-MAD choosing the steps (103 atoms): 433 s on 16 vCPUs (AMD EPYC).", "rev-vdW-DF2 relaxation of a slab in our DFT code (90 atoms): 25 s on 16 vCPUs (AMD EPYC).", "rev-vdW-DF2 single point on a slab in our DFT code, with a search for lower electronic states, 3 runs (90 to 103 atoms): 59 to 524 s each on 16 vCPUs (AMD EPYC, Intel Xeon).", "r²SCAN+rVV10 single point on a slab in our DFT code, with a search for lower electronic states, 2 runs (90 to 103 atoms): 132 to 173 s each on 16 vCPUs (AMD EPYC).", "optB88-vdW single point on a slab in our DFT code, with a search for lower electronic states, 2 runs (90 to 103 atoms): 152 to 154 s each on 16 vCPUs (Intel Xeon).", "RPBE single point on a slab in our DFT code, with a search for lower electronic states, 2 runs (90 to 103 atoms): 38 to 59 s each on 16 vCPUs (AMD EPYC).", "searches for saddles and their ends with a learned potential, and not DFT (103 atoms): 17 s on one shared H100.", "rev-vdW-DF2 force constants of an adsorbate by finite differences in our DFT code, 3 runs (103 atoms): 464 to 1,139 s each on 16 vCPUs (AMD EPYC, Intel Xeon)."]}